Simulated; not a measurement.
{"formula": "La3Sc5O12", "space_group": "Ia-3d", "property": "elastic stiffness", "method": {"name": "r²SCAN, from the stresses under strains of about 1% with the atoms relaxed, at 0 K", "program": "dft", "known_error": "In our tests of r²SCAN on semiconductors and insulators without moments, the bulk modulus was typically 6% from the measured one (167 crystals), and the shear modulus 4%, mostly too high (57)."}, "notes": ["The constants are the independent ones, in Voigt's notation.", "The first three moduli are a polycrystal's, as Hill's means of Reuss's and Voigt's bounds, and they give the sound speeds and the Debye temperature. The hydrostatic bulk modulus is a single crystal's, in the limit of zero pressure. The minimum conductivity is Cahill's estimate of what vibrations alone would carry in the same solid fully disordered, at high temperature, and isn't the crystal's.", "An elastically stable crystal can still have unstable vibrations.", "The remaining notes are on the crystal's structure and ground state.", "The gap in r²SCAN is typically 20 to 30% too narrow, by our tests."], "structure": {"cell": {"a": 13.16}, "sites": [["La", "24c", 0.125, 0, 0.25], ["Sc", "16a", 0, 0, 0], ["Sc", "24d", 0.375, 0, 0.25], ["O", "96h", 0.0269, 0.0541, 0.6503]], "relaxed_in": "r²SCAN", "starting_structure": "a calculated one from the Alexandria database"}, "values": {"bulk_modulus_GPa": 135, "shear_modulus_GPa": 62.6, "young_modulus_GPa": 163, "poisson_ratio": 0.3, "elastically_stable": true, "elastic_constants_GPa": {"C11": 231, "C12": 86.6, "C44": 57.0}, "density_g_per_cm3": 4.86, "hydrostatic_bulk_modulus_GPa": 135, "bulk_modulus_bounds_GPa": [135, 135], "shear_modulus_bounds_GPa": [62.2, 63.0], "universal_anisotropy_index": 0.07, "bulk_over_shear_modulus": 2.15, "young_moduli_along_x_y_z_GPa": [183, 183, 183], "linear_compressibilities_along_x_y_z_per_TPa": [2.48, 2.48, 2.48], "longitudinal_sound_speed_km_per_s": 6.7, "transverse_sound_speed_km_per_s": 3.59, "mean_sound_speed_km_per_s": 4.01, "debye_temperature_K": 492, "minimum_lattice_thermal_conductivity_W_per_m_K": 1.3}, "ground_state": {"method": "r²SCAN", "program": "dft", "energy_above_hull_meV_per_atom": 81, "magnetic_order": "none"}, "run_times": {"this_property": ["r²SCAN relaxation in a fixed cell for the elastic constants, 2 runs (80 atoms, 3×3×3 k-mesh, 4 steps): 62 to 74 s each on 16 vCPUs (AMD EPYC)."]}}